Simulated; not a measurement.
{"formula": "Pm2Ni3OsGe4", "space_group": "P-4m2", "property": "pair of antisites", "of": {"defect": "Ni and Os on each other's sites", "charge": 0}, "method": {"name": "r²SCAN supercell, relaxed in a fixed cell", "program": "our DFT code", "known_error": "It wasn't checked against measurement; in our tests larger cells changed it by up to 0.52 eV, and may change it by more where the two atoms aren't neighbours or leave their sites."}, "notes": ["Two nearby atoms of unlike elements, from among Ge, Ni, Os and Pm, were exchanged in a supercell of 80 atoms that repeats every 11.6 Å, and all atoms were relaxed in the fixed cell.", "An element's sites are numbered in the order in which the structure lists them.", "The values leave out spin–orbit coupling.", "The remaining notes are on the crystal's structure and ground state.", "Pm is calculated as trivalent, with its 4f electrons held in the core, so their moment and levels are left out. Its PAW file is pslibrary's, regenerated with an added f projector that was set by agreement with VASP.", "The ground state's values with spin–orbit coupling are our DFT code's without it, plus the changes that VASP finds in r²SCAN, since our DFT code can't add it with our PAW files that hold 4f electrons in the core."], "structure": {"cell": {"a": 4.105, "c": 9.887}, "sites": [["Pm", "2g", 0, 0.5, 0.2589], ["Ni", "1a", 0, 0, 0], ["Ni", "2g", 0, 0.5, 0.6223], ["Os", "1b", 0.5, 0.5, 0], ["Ge", "1c", 0.5, 0.5, 0.5], ["Ge", "1d", 0, 0, 0.5], ["Ge", "2g", 0, 0.5, 0.8642]], "relaxed_in": "r²SCAN", "starting_structure": "a calculated one from the Alexandria database"}, "values": {"energy_to_exchange_two_nearby_atoms_eV": 0.07}, "ground_state": {"method": "r²SCAN", "program": "our DFT code", "energy_above_hull_meV_per_atom": 14, "magnetic_order_without_4f_moments": "none"}, "notes_on_the_results": {"notes": ["The cheapest pair that stays exchanged is Ni1–Os (2.90 Å), whose exchange takes 0.07 eV.", "The mean distance to the atoms that were nearest to each site goes from 2.45 to 2.47 Å with Os on Ni1's site (4 Ge) and from 2.45 to 2.41 Å with Ni on Os's site (4 Ge).", "It has a moment of 0.51 μB.", "A learned potential (PET-OMat) gave DFT its first guesses, and found no other low minimum by pushing the atoms around this pair, leaving aside any in which it goes back. Also relaxed: Ni2–Os (4.26 Å), 0.80 eV higher; Os–Pm (5.25 Å) from its first guess, 5.56 eV higher; Ni1–Pm (5.25 Å), 5.88 eV higher; Os–Pm (5.25 Å) from a pushed guess, 6.02 eV higher. Part of that comparison is only on the relaxation's coarser k-points. Ni2–Pm (3.13 Å), Ni1–Pm (3.28 Å) and Os–Pm (3.28 Å) don't count, since on relaxing one of the two atoms goes back to its own site. Further pairs were relaxed only with that potential, which puts Ge1–Ni2 (2.38 Å), Ge2–Ni2 (2.38 Å), Ge1–Os (4.94 Å) and 10 more higher, though it can misrank them."]}, "run_times": {"this_property": ["The learned potential PET-OMat, relaxations of a supercell with an antisite pair, 2 runs (80 atoms): 59 s (2 defect positions) and 71 s (18 defect positions) on 16 vCPUs (AMD EPYC).", "Our DFT code, r²SCAN relaxation in a fixed cell, 12 runs (80 atoms, 16 k-points): from 90 s (4 steps) to 17 min (18 steps) on 16 vCPUs, summing to 69 min.", "Our DFT code, r²SCAN single point, 16 runs (80 atoms): from 2.7 min (16 k-points, spin-polarised) to 27 min (5×5×5 k-mesh, spin-polarised) on 16 vCPUs (Intel Xeon), summing to 2.2 h.", "Our DFT code, r²SCAN single point, 2 runs (10 atoms): 18 s (128 k-points) and 63 s (1,000 k-points) on 4 vCPUs (Intel Xeon).", "Together these used 54 vCPU-hours.", "Its runs, timed or not, include those on the perfect crystal."]}}